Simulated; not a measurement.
{"formula": "Ba4AgZn3", "space_group": "Pmm2", "property": "surface energy and work function", "of": {"face": "(0 0 1)", "terminations": ["Ba, with Zn at 1.11 Å and Ag at 2.36 Å beneath it as cut", "Ba, with Zn at 1.16 Å, Zn at 2.22 Å, Ba at 3.36 Å, Ba at 5.80 Å and Ag at 6.91 Å beneath it as cut"]}, "method": {"name": "r²SCAN on a slab", "program": "dft", "known_error": "In our r²SCAN tests, work functions were 0.2 eV too low on average and up to 0.7 (37 faces of 16 crystals), and five elements' mean surface energies within 21% of measurement; compounds' are untested."}, "notes": ["The surface stress is rough: in our test on one face of a metal, it went from 0.8 to 1.9 N/m with the mesh and the thickness.", "The slab's two sides differ, so its energy and stress are their means, and any pair of numbers is in the order of the terminations.", "The slab is bare and stoichiometric. A learned potential (PET-OMat) chose its cut and starting positions, from which r²SCAN relaxed it, with its middle held. A reconstruction may have been missed, and no other thickness was tried."], "caution": "Some of these results are doubtful; see the notes after them.", "values": {"mean_surface_energy_J_per_m2": 0.31, "work_function_eV": [2.11, 1.98], "mean_tensile_surface_stress_averaged_over_directions_N_per_m": 0.5, "outer_atoms_move_out_from_slab_middle_A": [{"Ba": -0.03}, {"Ba": 0.02}]}, "structure": {"cell": {"a": 5.115, "b": 4.745, "c": 11.698}, "sites": [["Ba", "1a", 0, 0, 0], ["Ba", "1b", 0, 0.5, 0.287], ["Ba", "1c", 0.5, 0, 0.4949], ["Ba", "1d", 0.5, 0.5, 0.7912], ["Ag", "1a", 0, 0, 0.6966], ["Zn", "1b", 0, 0.5, 0.5898], ["Zn", "1c", 0.5, 0, 0.1877], ["Zn", "1d", 0.5, 0.5, 0.0975]], "relaxed_in": "r²SCAN", "starting_structure": "a calculated one from the Alexandria database", "slab": {"atoms": 8, "thickness_A": 11.7, "surface_cell": {"a": 4.75, "b": 5.11, "gamma": 90.0}}}, "ground_state": {"method": "r²SCAN", "program": "dft", "energy_above_hull_meV_per_atom": 21, "magnetic_order": "none"}, "notes_on_the_results": {"notes": ["Those differ slightly, which adds to the error of any difference between the runs, and can by itself fail a check.", "The atoms of so soft a crystal can stay where the learned potential left them, with forces under the limit, so the outer atoms' moves are unsure.", "The cut breaks 16.5 Ba–Ba (4.25 Å) and 8.2 Ba–Zn (3.54 to 3.59 Å) bonds per nm², for the two new faces together.", "Another cut of this face gives 0.31 J/m², as the mean of its two sides."]}, "run_times": {"this_property": ["The learned potential PET-OMat, first guess at the structure, which DFT may not use (8 atoms): 8 s on 4 vCPUs (AMD EPYC).", "The learned potential PET-OMat, screening and relaxations of candidate slabs, 3 runs (at most 112 atoms): from 24 s (1 face) to 3.5 min (12 faces) on 16 vCPUs (AMD EPYC), summing to 4.3 min.", "r²SCAN relaxation in a fixed cell, 2 runs (8 atoms, 64 k-points, cell with vacuum, 4 steps): 51 to 68 s each on 16 vCPUs (Intel Xeon).", "r²SCAN single point, 2 runs (8 atoms, 132 k-points, cell with vacuum): 50 to 51 s each on 4 vCPUs (Intel Xeon).", "r²SCAN single point, 5 runs: from 12 s (8 atoms, 792 k-points) to 82 s (24 atoms, 55 k-points, cell with vacuum) on 16 vCPUs, summing to 3.6 min.", "r²SCAN relaxation in a fixed cell, 2 runs (24 atoms, 32 k-points, cell with vacuum): 51 s (4 steps) and 1.8 min (5 steps) on 16 vCPUs.", "Together these used 3.5 vCPU-hours.", "These runs were for 4 cuts of its faces together."]}}